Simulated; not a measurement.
{"formula": "Y2Ag3", "space_group": "Fdd2", "property": "orbital make-up of the electronic states", "method": {"name": "r²SCAN, with Löwdin's projections of the states", "program": "our DFT code", "known_error": "In our tests on 61 crystals, our DFT code and VASP agreed within 0.05 eV on a centre and 1 point on a share nine times in ten, but another choice of orbitals often changes a share by 10 to 60% of itself, and typically moves a centre by 0.1 eV, or by 0.3 for an early metal's d and 0.7 for a metal's p."}, "notes": ["Our DFT code projects the states on free atoms' orbitals, made orthogonal by Löwdin's method, and our own script averages over energy, so counts and shares are approximate.", "A shell's centre is the mean energy of the middle 80% of its filled states, over all its element's atoms, and its marks are the means around their 10% and 90% points. Its count includes its share of the bonds, so a formally empty shell has one too.", "Energies are from the Fermi level, and states are counted down to −12 eV, or −17 for Y 4d. A shell may have gaps between its marks, so its centre is a mean and needn't be a level. Weight in a distant band can pull a mark far out, and the centre too.", "Densities of states are of both spins, and are converged to about 5%, except beside narrow peaks and in dips. Those at the Fermi level are averaged over about 0.1 eV, so beside a steep edge they take in its tail.", "The rest of the states lies in shells that aren't named, such as most elements' outer s, or in no orbital, as between the atoms. Most metals' empty p shells aren't projected on, so their neighbours' counts and shares take in part of that weight.", "The d shell of Y is wide enough to take in part of the neighbours' states, so its weight in the filled states and at the Fermi level can be too high."], "caution": "The crystal's structure or ground state is in some doubt; see the notes after the results.", "structure": {"cell": {"a": 10.081, "b": 15.473, "c": 5.881}, "sites": [["Y", "16b", 0.0771, 0.1979, 0], ["Ag", "8a", 0, 0, 0.1601], ["Ag", "16b", 0.0679, 0.1203, 0.5071]], "relaxed_in": "r²SCAN", "starting_structure": "a calculated one from the Alexandria database"}, "values": {"filled_shells": {"Y 4d": {"electrons_per_atom": 2.1, "centre_eV": -1.89, "lower_mark_eV": -5.4, "upper_mark_eV": -0.2}, "Ag 4d": {"electrons_per_atom": 9.8, "centre_eV": -5.23, "lower_mark_eV": -6.1, "upper_mark_eV": -4.3}}, "states_at_the_fermi_level_per_eV_per_atom": 0.9, "mean_states_per_eV_per_atom_in_ranges_from_the_fermi_level": {"−1.5 to 0 eV": 0.52, "−0.3 to 0 eV": 0.69, "0 to 0.3 eV": 0.97, "0 to 1.5 eV": 0.93}, "shares_at_the_fermi_level_percent": {"Y 4d": 69, "Ag 4d": 4, "the rest": 27}, "states_at_the_fermi_level_per_eV_per_atom_of_its_element": {"Y 4d": 1.55, "Ag 4d": 0.062}}, "ground_state": {"method": "r²SCAN", "program": "our DFT code", "energy_above_hull_meV_per_atom": 89, "magnetic_order": "none"}, "notes_on_the_results": {"notes": ["Within 1.5 eV of the Fermi level the density of states, per eV and atom and averaged over about 0.1 eV, is highest (1.22) at +0.35 eV. Within 1.5 eV of the Fermi level it is lowest (0.35) at −0.85 eV.", "The remaining notes are on the crystal's structure and ground state.", "Another structure of this formula, one from Alexandria in space group I4/mmm, lies 71 meV per atom below the crystal."]}, "run_times": {"this_property": ["Our DFT code, r²SCAN single point with density of states (10 atoms, 8×8×8 k-mesh, 14×14×14 k-mesh for the density of states): 71 s on 16 vCPUs (AMD EPYC)."]}}